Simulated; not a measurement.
{"material": "amorphous HfSiO₄ on InAs", "family": "amorphous insulators on silicon, germanium and other cubic channels", "design": {"channel": "InAs", "host": "Si", "guest": "Hf", "share": 0.5, "nitrogen": 0}, "what": "one cell of amorphous HfSiO₄", "formula": "Hf18O72Si18", "method": "Quenched from the melt with the learned potential PET-MAD, which also gave the vibrations, and relaxed with its cell in r²SCAN (our DFT code). The gap with vibrations is from one snapshot, so its difference from the gap at rest is noisy. A gap is at Γ. It passes over one filled level for every 20 anions, and up to as many empty ones that are spread over fewer than ten atoms. The optical permittivity is from r²SCAN in VASP.", "check_against_measurements": {"summary": "This method failed its check, against internal photoemission from one group on 12 channels and photoemission from seven groups on silicon. Between channels, a change in the insulator's conduction edge over the channel's valence edge was 0.68 eV off (root mean square), where 0.5 was allowed and predicting no change gives 0.70. A change of insulator was 0.69 eV off for electrons, against 0.64, and 0.87 for holes, against 0.92. Without silica, both were about twice as far off as predicting no change. Against internal photoemission, the conduction edges of insulators other than silica lay 0.5 eV too low on silicon, on average, and 0.5 eV too high on germanium. Barriers for holes were 0.7 eV too high on average, and Al₂O₃'s and HfO₂'s on silicon 0.9 to 2.3 eV too high. Nine of the alloy channels weren't compared, SiGe among them. The channel's gap, which the barrier for electrons subtracts, is unchecked, as are the density, the permittivity and the bonds.", "properties": {}}, "caveats": ["By our own rule, a cell is partly crystallised if its cations' strongest Bragg peak is over half a perfect crystal's. Glassy ones have 0.15 to 0.4 of it, and some lie between.", "The hybrid's gaps of these glasses can miss those of real films by about 2 eV either way. Silica's is 9.9 eV against a measured 8.9 (Afanas'ev and Stesmans, 2000)."], "quench_ps": 13.8, "partly_crystallised": false, "density_g_cm3": 5.346, "optical_permittivity_zz": 2.984, "gap_ev": {"r2scan": 4.595, "hse06": 5.737, "dielectric_dependent_pbe0": 7.352, "dielectric_dependent_pbe0_with_vibrations": 7.455}, "cations": {"Hf": {"anions_around": 5.722, "median_bond_angstrom": 2.074}, "Si": {"anions_around": 4.0, "median_bond_angstrom": 1.624}}, "largest_force_left_ev_angstrom": 0.027, "structure_from_learned_potential": {"lattice_angstrom": [[11.556, 0.0, 0.0], [0.0, 11.556, 0.0], [0.0, 0.0, 11.556]], "sites_fractional": [["O", 0.2681, 0.1449, 0.0399], ["O", 0.9232, 0.7431, 0.0287], ["Hf", 0.9697, 0.0199, 0.8118], ["O", 0.0111, 0.7874, 0.2601], ["O", 0.0038, 0.4538, 0.6683], ["O", 0.3468, 0.5648, 0.9101], ["O", 0.0762, 0.0686, 0.1373], ["O", 0.7297, 0.7014, 0.9199], ["O", 0.4205, 0.2662, 0.5832], ["Si", 0.7708, 0.176, 0.6788], ["O", 0.0254, 0.273, 0.46], ["Si", 0.9436, 0.8254, 0.3756], ["O", 0.4169, 0.5929, 0.688], ["O", 0.9259, 0.685, 0.8058], ["O", 0.4715, 0.0597, 0.4469], ["O", 0.8514, 0.7222, 0.4022], ["O", 0.9274, 0.1612, 0.278], ["O", 0.5234, 0.2839, 0.8795], ["Si", 0.6145, 0.4555, 0.3826], ["O", 0.8283, 0.0579, 0.7127], ["O", 0.3267, 0.1902, 0.7854], ["O", 0.7665, 0.2704, 0.7893], ["Si", 0.5558, 0.569, 0.6924], ["Hf", 0.0216, 0.2941, 0.6394], ["Si", 0.3207, 0.2807, 0.6804], ["Hf", 0.7166, 0.9967, 0.9688], ["O", 0.0229, 0.5139, 0.179], ["O", 0.983, 0.2761, 0.0791], ["Si", 0.1162, 0.9355, 0.553], ["O", 0.7067, 0.5534, 0.4198], ["Si", 0.7532, 0.6526, 0.3291], ["Si", 0.8586, 0.7545, 0.9074], ["Si", 0.1734, 0.0356, 0.0408], ["Hf", 0.7555, 0.4344, 0.1589], ["Hf", 0.6421, 0.3856, 0.8385], ["O", 0.483, 0.482, 0.4282], ["O", 0.6657, 0.8681, 0.0647], ["O", 0.1934, 0.6039, 0.7452], ["O", 0.3064, 0.4069, 0.7413], ["Hf", 0.2854, 0.7571, 0.4474], ["O", 0.1061, 0.0157, 0.9215], ["O", 0.8556, 0.1068, 0.9545], ["Si", 0.5024, 0.907, 0.8234], ["Hf", 0.5583, 0.1997, 0.5036], ["O", 0.5431, 0.6143, 0.0449], ["O", 0.4777, 0.8895, 0.6878], ["O", 0.8521, 0.2506, 0.5873], ["Hf", 0.8895, 0.273, 0.922], ["Hf", 0.8499, 0.2542, 0.399], ["O", 0.5334, 0.1696, 0.27], ["Hf", 0.035, 0.6768, 0.1328], ["O", 0.9936, 0.2017, 0.7876], ["O", 0.0891, 0.5846, 0.9736], ["Hf", 0.5711, 0.8476, 0.2021], ["O", 0.2364, 0.9177, 0.0851], ["O", 0.1463, 0.0527, 0.4771], ["O", 0.6273, 0.9711, 0.8324], ["O", 0.6188, 0.6745, 0.63], ["Si", 0.3153, 0.5436, 0.774], ["Si", 0.5943, 0.675, 0.9297], ["O", 0.4524, 0.265, 0.0949], ["O", 0.2973, 0.3542, 0.3702], ["O", 0.0387, 0.8419, 0.4778], ["O", 0.5805, 0.0991, 0.0384], ["O", 0.6087, 0.451, 0.2428], ["O", 0.0538, 0.9702, 0.6724], ["Si", 0.3565, 0.4842, 0.3676], ["Hf", 0.3099, 0.3005, 0.1907], ["O", 0.6952, 0.2662, 0.1348], ["O", 0.0072, 0.4028, 0.8925], ["O", 0.6407, 0.732, 0.3038], ["O", 0.4486, 0.7816, 0.4465], ["O", 0.4107, 0.7599, 0.1444], ["Si", 0.0247, 0.1878, 0.1855], ["O", 0.7318, 0.1232, 0.4264], ["Hf", 0.3706, 0.5923, 0.0771], ["Hf", 0.5641, 0.8209, 0.5611], ["O", 0.2173, 0.6938, 0.1258], ["Hf", 0.0854, 0.4287, 0.0496], ["O", 0.4132, 0.989, 0.8915], ["Hf", 0.4114, 0.1554, 0.9304], ["O", 0.7988, 0.6, 0.2071], ["O", 0.5862, 0.5653, 0.8359], ["O", 0.2519, 0.4057, 0.066], ["O", 0.8424, 0.3806, 0.2909], ["Si", 0.5751, 0.2017, 0.137], ["O", 0.873, 0.9464, 0.3697], ["O", 0.6554, 0.3312, 0.4362], ["Si", 0.7404, 0.9855, 0.3938], ["O", 0.6898, 0.9153, 0.5038], ["O", 0.6029, 0.4387, 0.6744], ["O", 0.1347, 0.2611, 0.2423], ["O", 0.5118, 0.7778, 0.8833], ["O", 0.2492, 0.8335, 0.3032], ["O", 0.3129, 0.1442, 0.3016], ["O", 0.2324, 0.8595, 0.5714], ["Hf", 0.1847, 0.2087, 0.4242], ["O", 0.1987, 0.263, 0.6017], ["O", 0.3719, 0.4869, 0.2241], ["Hf", 0.0397, 0.5593, 0.8038], ["O", 0.6369, 0.1649, 0.6451], ["O", 0.7697, 0.4055, 0.97], ["O", 0.4357, 0.9603, 0.232], ["Si", 0.2819, 0.8174, 0.1694], ["O", 0.2777, 0.5854, 0.419], ["O", 0.6641, 0.968, 0.2798], ["Si", 0.4357, 0.0719, 0.3123], ["O", 0.8544, 0.8938, 0.8823]]}, "structure_after_r2scan": {"lattice_angstrom": [[11.259, -0.183, 0.417], [-0.183, 11.829, 0.103], [0.417, 0.103, 11.377]], "sites_fractional": [["O", 0.2865, 0.1303, 0.0363], ["O", 0.919, 0.7377, 0.0209], ["Hf", 0.98, 0.0305, 0.8208], ["O", 0.0025, 0.7807, 0.2511], ["O", 0.9941, 0.4589, 0.6577], ["O", 0.3366, 0.5682, 0.9004], ["O", 0.0835, 0.0644, 0.1419], ["O", 0.7135, 0.732, 0.9308], ["O", 0.4218, 0.2839, 0.5893], ["Si", 0.7584, 0.1742, 0.7057], ["O", 0.026, 0.2715, 0.4646], ["Si", 0.9344, 0.8317, 0.3666], ["O", 0.4263, 0.5777, 0.6758], ["O", 0.9123, 0.6809, 0.799], ["O", 0.4686, 0.0809, 0.45], ["O", 0.8305, 0.7356, 0.4065], ["O", 0.9299, 0.1631, 0.28], ["O", 0.5149, 0.3099, 0.8777], ["Si", 0.6213, 0.4471, 0.3808], ["O", 0.8139, 0.0651, 0.7554], ["O", 0.3193, 0.1952, 0.7881], ["O", 0.7583, 0.274, 0.8086], ["Si", 0.5704, 0.5723, 0.6769], ["Hf", 0.0131, 0.3005, 0.6452], ["Si", 0.3099, 0.2871, 0.6855], ["Hf", 0.7183, 0.9886, 0.9611], ["O", 0.9869, 0.4852, 0.1437], ["O", 0.0044, 0.267, 0.0707], ["Si", 0.1069, 0.9386, 0.5444], ["O", 0.7148, 0.5435, 0.4182], ["Si", 0.7513, 0.6513, 0.3306], ["Si", 0.8549, 0.7581, 0.9023], ["Si", 0.1834, 0.0263, 0.0413], ["Hf", 0.7885, 0.4395, 0.1559], ["Hf", 0.6481, 0.4064, 0.8428], ["O", 0.4869, 0.4799, 0.4275], ["O", 0.6545, 0.9012, 0.1007], ["O", 0.1936, 0.606, 0.7276], ["O", 0.2828, 0.4078, 0.747], ["Hf", 0.284, 0.7521, 0.4541], ["O", 0.1177, 0.0128, 0.9214], ["O", 0.8596, 0.1016, 0.9715], ["Si", 0.4982, 0.8976, 0.8133], ["Hf", 0.559, 0.1999, 0.5256], ["O", 0.5306, 0.6067, 0.0347], ["O", 0.4805, 0.8743, 0.6759], ["O", 0.8434, 0.2414, 0.6006], ["Hf", 0.8766, 0.2676, 0.9412], ["Hf", 0.8526, 0.2502, 0.4063], ["O", 0.5725, 0.1431, 0.2438], ["Hf", 0.0049, 0.6595, 0.1312], ["O", 0.9924, 0.2049, 0.7953], ["O", 0.0851, 0.5835, 0.9598], ["Hf", 0.549, 0.8399, 0.2316], ["O", 0.2337, 0.9065, 0.0877], ["O", 0.1511, 0.0519, 0.4654], ["O", 0.6317, 0.9393, 0.8312], ["O", 0.6259, 0.6781, 0.6015], ["Si", 0.3111, 0.543, 0.7651], ["Si", 0.581, 0.6818, 0.9218], ["O", 0.4766, 0.2772, 0.1065], ["O", 0.2938, 0.3612, 0.3774], ["O", 0.0193, 0.856, 0.4723], ["O", 0.5915, 0.1167, 0.0034], ["O", 0.629, 0.4426, 0.2383], ["O", 0.0437, 0.9818, 0.6662], ["Si", 0.3584, 0.4878, 0.3741], ["Hf", 0.3253, 0.3171, 0.1942], ["O", 0.7299, 0.2661, 0.0997], ["O", 0.0053, 0.3989, 0.8786], ["O", 0.6339, 0.7065, 0.2882], ["O", 0.4504, 0.7864, 0.4304], ["O", 0.4005, 0.7552, 0.1504], ["Si", 0.037, 0.1847, 0.1834], ["O", 0.7284, 0.1181, 0.4345], ["Hf", 0.3556, 0.5884, 0.0716], ["Hf", 0.5801, 0.8259, 0.5404], ["O", 0.199, 0.6822, 0.1271], ["Hf", 0.0943, 0.4262, 0.0212], ["O", 0.4156, 0.9945, 0.869], ["Hf", 0.4223, 0.1552, 0.9148], ["O", 0.8273, 0.6068, 0.2127], ["O", 0.5983, 0.5847, 0.82], ["O", 0.2619, 0.417, 0.0673], ["O", 0.8458, 0.3722, 0.2962], ["Si", 0.5985, 0.2044, 0.1151], ["O", 0.865, 0.9489, 0.3472], ["O", 0.6534, 0.3253, 0.4392], ["Si", 0.7435, 0.982, 0.4218], ["O", 0.7254, 0.9239, 0.5517], ["O", 0.6276, 0.4486, 0.6704], ["O", 0.1472, 0.2543, 0.2423], ["O", 0.4863, 0.7737, 0.8854], ["O", 0.2319, 0.8139, 0.3101], ["O", 0.3387, 0.1672, 0.2987], ["O", 0.2159, 0.8575, 0.5688], ["Hf", 0.1893, 0.2098, 0.4248], ["O", 0.193, 0.2605, 0.6057], ["O", 0.376, 0.4947, 0.2278], ["Hf", 0.0304, 0.5607, 0.7915], ["O", 0.6221, 0.1583, 0.6743], ["O", 0.7775, 0.4313, 0.9669], ["O", 0.4279, 0.9635, 0.2501], ["Si", 0.264, 0.8022, 0.1713], ["O", 0.2788, 0.5835, 0.4323], ["O", 0.6295, 0.9217, 0.3653], ["Si", 0.4504, 0.0818, 0.3095], ["O", 0.8676, 0.8944, 0.8837]]}, "run_times": ["r²SCAN and HSE06 on the channel's crystal in our DFT code (8 atoms): 52 s on 16 vCPUs (AMD EPYC).", "melt, quench and vibrations of the glass with PET-MAD, 6 runs (108 atoms): 848 to 2,033 s each on 4 vCPUs (AMD EPYC, Intel Xeon).", "r²SCAN relaxation of the glass in our DFT code, 6 runs (108 atoms): 125 to 521 s each on 16 vCPUs (AMD EPYC, Intel Xeon).", "levels of the glass in our DFT code, once with HSE06 and twice with dielectric-dependent PBE0, 6 runs (108 atoms): 339 to 556 s each on 16 vCPUs (AMD EPYC).", "melt and quench of the insulator on the channel with PET-MAD, 10 runs (262 atoms): 692 to 3,668 s each on 16 vCPUs (AMD EPYC, Intel Xeon).", "r²SCAN relaxation of the stack in our DFT code, 10 runs (262 atoms): 321 to 1,070 s each on 16 vCPUs (AMD EPYC, Intel Xeon)."]}